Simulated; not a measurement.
{"film": "amorphous InGaZnO₄ (cooled at 3 K/ps)", "defect": "one added H", "method": "Plane-wave PAW DFT in VASP 6.6.1, with the potentials In_d, Ga_d_GW, Zn, O and H, at 450 eV, in a periodic amorphous cell of about 72 metal atoms, made self-consistent at the one k-point (¼, ¼, ¼). Each run begins with a rough one in PBEsol, which in a charged cell gives a BRMIX warning, as it starts from neutral atoms. Every run is a single point at a structure that r²SCAN relaxed in our DFT code, in a cell that a learned potential had quenched. A defect's structure is a minimum from a search about one site. It needn't be the lowest there, nor its charge the stable one. The cell has one defect for about 100 O, and a uniform background cancels any charge. Its O are matched to the perfect film's by the least movement, which also names any vacant site, and a distance from the defect is from the nearest of that site and its H. r²SCAN and LAK are meta-GGAs, and HSE06 is a screened hybrid. A quadrupole coupling, as NMR sees it, is C_Q = eQV_zz/h, where V_zz is the largest principal value in size of the electric field gradient at the nucleus, with the atoms at rest and no spin. η is that tensor's asymmetry, from 0 to 1, and near 1 the sign of C_Q means little. Q is 2.85783 for ²H, −25.58 for ¹⁷O, 772 for ¹¹⁵In, 107 for ⁷¹Ga and 122 for ⁶⁷Zn, in mb (Pyykkö, Mol. Phys. 116, 1328, 2018), the last good to 8%. The cores are frozen, so their polarisation is left out. The atoms described are any H, any hydroxyl's O, the nearest metal to any H on metal and, where electrons are trapped, the nearby metal or pair of metals whose spheres gain most s electrons in r²SCAN. Beside an H, those must also match the metals that hold the electrons in our DFT code. If that leaves no O or no metal, the most changed one is added, which is that within 4 Å whose 1s level the defect moves most, up or down. In, Ga and Zn count as bonded to O within 2.65, 2.35 and 2.5 Å, and to H within 2.45, 2.2 and 2.25, and H to O within 1.3.", "film's_making": "The film is modelled by 8 cubic, periodic and stoichiometric cells of 168 atoms, with no surface and no hydrogen of their own. A learned potential cooled each from a melt, at 3 K/ps from 1,900 to 700 K, at no pressure. r²SCAN relaxed the cells to zero pressure, though a cube keeps a shear stress of about 1 GPa, and aged them: it put a vacancy (neutral, and +2) or a proton at each O, or a hydride beside each metal atom, relaxed, undid that and relaxed again, and kept any form that was over 0.04 eV lower with no O–O or metal–metal bond. A wider search can still find lower ones. A sputtered or ALD film isn't made so, and its structure may differ.", "known_errors": "Against PySCF's r²SCAN with all electrons in 11 small molecules, the gradients at In, Ga and Zn were on average 10 to 12% too small with the usual potentials, and 2 to 4% with semicore ones, which free the next s and p shells. With either they were about 4% too small at O, and 3% too large at H. In four cells of amorphous InGaZnO₄, semicore potentials raised In's by 10%, Ga's by 9% and Zn's by 4%. No value here is corrected for that. In five defects' cells with the usual potentials, a cutoff of 600 eV or four k-points moved an element's in r²SCAN by under 1% on average. No larger cell was tried, and no second code has repeated a film.", "lab_check": "Against seven measured couplings of Zn, Ga and O in crystalline oxides and hydroxides, r²SCAN's median miss was 20%, which misses our bar of 15%, LAK's 20% and HSE06's 18%. r²SCAN's were 20 to 26% too small at three Ga, 43% at the one Zn, and up to 17% too large at three O. With semicore potentials, which we tried afterwards, its median miss was 18%. We found none at In or H, or in a film.", "series": "Quadrupole couplings: added H atoms in amorphous InGaZnO₄ (cooled at 3 K/ps)", "cell": {"name": "cell 7, site 75", "atoms_with_no_defect": "In24 Ga24 Zn24 O96", "side_Å": 12.9, "film's_density_g/cm³": 5.88}, "charge": "−1", "hydrogen_is": "a hydroxyl", "atoms_within_4_Å_of_the_defect_or_described_below,_by_their_numbers_in_this_cell,_xyz_in_Å": "H 168: 0.00 0.00 0.00; O 75: -0.58 -0.66 0.46; O 125: 1.09 1.27 -0.52; Zn 64: 2.10 -0.50 -0.40; In 8: -2.36 0.52 0.85; Ga 31: -0.29 2.25 -1.25; O 85: 2.04 -0.33 1.59; In 15: 0.24 -0.43 2.67; O 162: -2.01 1.70 -0.81; In 13: -0.47 -2.72 -0.26; O 146: 1.52 -2.30 -0.85; O 148: -1.31 1.61 2.32; Zn 51: 2.13 2.57 0.50; O 100: -3.33 -1.00 -0.37; Zn 57: -0.46 3.28 1.64; O 161: 0.38 -0.67 -3.64; O 116: -0.21 3.79 -0.20; O 145: -1.41 -2.83 -2.22; O 151: 0.50 -3.66 1.52", "about_this_form": ["A wider search in r²SCAN has since found a lower form at this site and charge.", "Its H is bonded as at charge +1, and metals nearby trap the two further electrons. Except in Ga-rich films with no In, such forms nearly always lie over their site's form at +1 in HSE06, even with the Fermi level at the conduction edge.", "The film doesn't go back once this defect is undone, so its changes include a lasting rearrangement."], "nuclei": [{"nucleus": "²H of atom 168", "is": "a hydroxyl's H", "neighbours_(and_how_many_O_each_metal_has)": "nearest O at 0.990 and 1.76 Å; its O has In at 2.17 Å (6 O), In at 2.18 Å (6 O), In at 2.37 Å (4 O)", "C_Q_MHz": {"r²SCAN": 0.216, "LAK": 0.214, "HSE06": 0.217}, "η": {"r²SCAN": 0.1, "LAK": 0.11, "HSE06": 0.1}}, {"nucleus": "¹⁷O of atom 75", "is": "a hydroxyl's O", "neighbours_(and_how_many_O_each_metal_has)": "In at 2.17 Å (6 O), In at 2.18 Å (6 O), In at 2.37 Å (4 O); H at 0.990 Å", "from_the_defect_Å": 0.99, "in_the_perfect_film": "In at 2.06 Å (5 O), In at 2.09 Å (6 O), In at 2.10 Å (6 O)", "moved_from_there_Å": 0.21, "in_the_perfect_film_in_r²SCAN": {"C_Q_MHz": 4.72, "η": 0.78}, "C_Q_MHz": {"r²SCAN": -5.11, "LAK": -5.44, "HSE06": -5.09}, "η": {"r²SCAN": 0.79, "LAK": 0.69, "HSE06": 0.84}}, {"nucleus": "¹¹⁵In of atom 15", "is": "a metal with a share of the trapped electrons", "neighbours": "O at 2.09, 2.20, 2.37 and 2.59 Å; nearest metal Ga at 2.75 Å", "from_the_defect_Å": 2.71, "in_the_perfect_film": "O at 2.04, 2.06, 2.13, 2.20 and 2.31 Å; nearest metal In at 3.14 Å", "moved_from_there_Å": 0.36, "s_electrons_gained_in_r²SCAN": 0.24, "in_the_perfect_film_in_r²SCAN": {"C_Q_MHz": 293, "η": 0.51}, "C_Q_MHz": {"r²SCAN": -420, "LAK": -431, "HSE06": -449}, "η": {"r²SCAN": 0.77, "LAK": 0.73, "HSE06": 0.75}}], "other_atoms_within_4_Å": {"columns": "the atom (and its neighbours), its distance from the defect in Å, C_Q in MHz in the perfect film in r²SCAN, the same here in r²SCAN, LAK and HSE06, and η here in r²SCAN", "rows": ["O 125 (GaZn2) 1.76 5.23 4.92 4.53 5.09 0.28", "Zn 64 (4 O) 2.19 -18.8 19.8 20.2 20.2 0.33", "In 8 (6 O) 2.56 -86 61 60 64 0.72", "Ga 31 (4 O) 2.59 13.3 13.3 13.3 13.9 0.83", "O 85 (InGaZn) 2.61 4.76 4.82 4.47 5.05 0.26", "O 162 (InGaZn) 2.75 3.73 4.10 3.75 4.30 0.62", "In 13 (6 O) 2.77 188 -137 -137 -145 0.87", "O 146 (InZn3) 2.88 -1.86 1.61 1.41 1.71 0.82", "O 148 (In3Zn) 3.11 -2.79 -2.37 -2.24 -2.53 0.84", "Zn 51 (4 O) 3.38 -23.7 -20.1 -20.4 -21.0 0.89", "O 100 (InGa2Zn) 3.49 3.14 3.22 3.05 -3.35 0.98", "Zn 57 (4 O) 3.69 16.9 14.5 14.8 14.8 0.88", "O 161 (InZn2) 3.72 4.31 -4.61 -4.36 -4.83 0.86", "O 116 (InGaZn) 3.80 4.38 4.15 3.88 4.29 0.36", "O 145 (In2GaZn) 3.86 -2.41 -2.70 -2.62 -2.80 0.46", "O 151 (InGa2Zn) 4.00 2.06 -2.22 -2.04 -2.35 0.44"]}, "run_times": ["r²SCAN ground state, with core levels and field gradients, in VASP, 2 runs (168 to 169 atoms): 698 to 1,044 s each on 16 vCPUs (Intel Xeon).", "LAK ground state, with core levels and field gradients, in VASP (169 atoms): 776 s on 16 vCPUs (AMD EPYC).", "HSE06 ground state, with core levels and field gradients, in VASP (169 atoms): 3,701 s on 16 vCPUs (AMD EPYC)."]}